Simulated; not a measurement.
{"material": "amorphous SiO₂", "defect": "Zr in place of Si", "method": "These results are calculated by density functional theory, in the hybrid HSE06 unless a key names another functional. The film is modelled by 6 periodic cells, with no surface, which were chosen from 12 for a low energy, a wide gap and few dangling bonds. First the learned potential PET-MAD-S 1.6 quenched them from the melt at about 80 K/ps, with springs to keep hot anions from pairing. r²SCAN then aged each by keeping whichever of over 100 local disturbances lowered it, and r²SCAN+rVV10 relaxed it to zero stress. Plain r²SCAN then relaxed its atoms once more. Each site is a random Si atom of a cell. The film only relaxes about the defect, and isn't melted or annealed with it, so an impurity that was there during growth may be bonded otherwise. Our plane-wave PAW DFT code relaxed each charge at fixed volume and spin, first in r²SCAN (500 eV) from distorted starts and from the neighbouring charges' structures, and then in HSE06 (450 eV) from the best of those, at the k-point (¼, ¼, ¼), with Γ too for the band edges. Spin–orbit coupling and zero-point motion are left out. Charged cells have Kumagai and Oba's correction, and vertical levels that of Gake et al., both in our own code, with the film's dielectric constants from perturbation theory in r²SCAN, at Γ in one to three of its cells.", "known_error": "In our tests, mostly on vacancies, H and main-group guests in oxides and nitrides, a site's thermodynamic level in HSE06 moved by 0.05 eV in VASP at the same structures (root mean square), by 0.2 in a cell four times as large, and by 0.2 with 60% more starts, which moved a mean of six sites by 0.1. Most hardly moved, and a few by 1 eV or more. Those starts moved HSE06's vertical levels by 0.4 eV, and formation energies in both HSE06 and r²SCAN by 0.2, apart from two sites in Si₃N₄. Where we compared them, HSE06's gaps of such cells lay from about 1.5 eV under measured ones (SiO₂ and AlN) to about 1 over (Nb₂O₅), so whether a level near an edge is in a real film's gap isn't settled.", "check_against_measurements": "In HSE06, eleven vertical levels in amorphous oxides were 0.9 eV from measured absorption, photoemission and detrapping energies (root mean square), which misses our bar of 0.6, though an absorption also has the attraction that these leave out. The error in a change was 1.2 eV, against 2.1 for predicting none. HSE06's thermodynamic levels in two silicate glasses failed against redox potentials in melts: under 80% of pairs were in order, and changes were worse than predicting none. A melt compensates each charge and these cells don't, and the errors follow the defect's charge, by about 1 eV for each unit.", "warnings": ["Some of these results are doubtful; see the notes after them."], "definitions": "A level is the Fermi level at which two relaxed charges are equal in energy, whatever barrier lies between them. A vertical level keeps the atoms of its first charge, and has no attraction between electron and hole. Each method's edges are its own highest filled and lowest empty levels of the same cell with nothing added. They can be tail states, and they and the film's own traps can lie on the miscoordinated atoms that a fast quench leaves. U is the level at which a charge gains an electron less that at which it loses one. It is given only at sites where every carrier is on or beside the defect, and the spin on the Zr changes in both steps with no bond between anions made or broken, so its mean needn't be the difference of the mean levels. A carrier counts as spread if under about half of it lies in a sphere of 15 atoms' volume. So small a cell can't hold a shallow, hydrogen-like state. A state with no unpaired electron is spin-restricted. Each method has its own state of each charge, which is the lowest that it found, except that one with a spread carrier has to be 0.7 eV lower to count, and one with a carrier trapped elsewhere 0.5 eV. Charges that weren't tried can be lower, as the film itself can trap further carriers. A bond is any contact within 0.45 Å of the covalent radii's sum that no third atom bridges at over 80°. Formation energies have the Fermi level at the method's own valence edge, and exchange atoms with ω-Zr and Si. They leave out what the glass itself gained, where undoing the defect shows a gain. If the Zr held all the change, its formal valence would be the charge plus 4. An atom's spin or share is that in its Voronoi cell.", "charges_tried": ["+1", "0", "−1"], "site": "5 of 6", "place_angstrom": [2.52, 4.12, 8.73], "bonds_of_the_Si_that_was_there_in_r2scan": "O at 1.60, O at 1.62, O at 1.63, O at 1.64 Å", "the_host_cells_atoms_by_number_of_bonds_in_r2scan": {"O": {"2": 72}, "Si": {"4": 36}}, "structure_before_relaxing_made_from_the_r2scan_host": {"lattice_angstrom": [[11.877, -0.06, -0.297], [-0.068, 11.385, -0.465], [-0.317, -0.476, 11.243]], "positions_angstrom": {"O1": [5.76, 6.25, 10.24], "O2": [6.48, -0.36, 7.38], "O3": [9.84, 4.15, 0.96], "O4": [4.8, 6.81, 7.69], "O5": [5.25, 3.54, -0.12], "O6": [11.4, 9.49, 7.95], "O7": [1.22, 1.02, 10.57], "O8": [0.94, 4.47, 8.99], "O9": [3.06, 2.71, 9.34], "O10": [4.76, 6.53, 3.7], "O11": [6.75, 5.13, 1.15], "O12": [8.39, 1.08, 6.36], "O13": [3.46, 5.29, 9.33], "O14": [11.2, 0.19, 5.59], "O15": [4.84, 10.05, 8.8], "O16": [8.43, 9.53, -0.23], "O17": [0.31, 7.93, 6.27], "O18": [10.52, 5.15, 7.31], "O19": [1.69, 4.62, 3.09], "O20": [1.73, 10.85, 5.32], "O21": [11.64, 9.66, 3.37], "O22": [7.74, 4.56, 10.16], "O23": [7.79, 10.16, 4.8], "O24": [3.38, 1.71, 6.04], "O25": [1.14, 8.69, 1.66], "O26": [3.09, -0.08, 7.99], "O27": [7.16, 10.96, 9.42], "O28": [11.54, 10.78, 1.01], "O29": [11.13, 3.67, 3.34], "O30": [5.88, 9.14, 3.41], "O31": [1.48, 3.14, 5.09], "O32": [8.21, 7.13, 0.59], "O33": [2.55, 6.49, 1.58], "O34": [5.38, 1.32, 9.15], "O35": [4.0, 4.14, 4.92], "O36": [0.9, 0.68, 3.74], "O37": [10.39, 8.42, 1.27], "O38": [9.08, 2.22, 2.79], "O39": [0.43, 2.06, 1.6], "O40": [10.5, 5.2, 9.89], "O41": [5.85, 4.47, 8.34], "O42": [8.43, 3.48, 5.41], "O43": [0.14, 6.98, 8.76], "O44": [8.76, 6.06, 5.4], "O45": [2.18, 11.55, 1.0], "O46": [9.72, 10.61, 9.69], "O47": [0.37, 5.49, 5.24], "O48": [2.37, 10.06, 9.78], "O49": [11.27, 2.87, 10.47], "O50": [2.61, 6.65, 6.09], "O51": [4.87, 4.12, 2.52], "O52": [2.78, 4.05, 7.15], "O53": [8.74, 4.79, 3.16], "O54": [9.83, 7.63, 7.18], "O55": [2.08, 3.88, 0.6], "O56": [8.58, 0.67, 0.89], "O57": [3.46, 8.61, 2.96], "O58": [8.94, 10.24, 7.17], "O59": [8.21, 9.15, 2.38], "O60": [2.93, 8.65, 7.65], "O61": [7.23, 0.16, 3.11], "O62": [4.5, 8.36, 5.51], "O63": [6.49, 4.88, 4.53], "O64": [12.04, 5.45, 0.88], "O65": [10.86, 0.6, 8.24], "O66": [10.53, 2.55, 6.63], "O67": [8.22, 3.13, 7.99], "O68": [8.02, 5.79, 7.86], "O69": [1.38, 7.4, 3.87], "O70": [1.12, 1.52, 7.31], "O71": [4.06, 1.26, -0.15], "O72": [6.72, 2.42, 1.75], "Si73": [2.38, 0.64, 6.76], "Si74": [1.17, 6.89, 5.38], "Si75": [8.08, 4.83, 4.62], "Si76": [5.0, 4.93, 3.92], "Si77": [8.91, 2.57, 6.63], "Si78": [0.38, 11.02, 4.43], "Si79": [1.68, 5.13, 1.58], "Si80": [2.34, -0.01, 11.17], "Si81": [4.96, 5.73, 8.9], "Si82": [11.41, 1.22, 6.86], "Si83": [0.97, 2.71, 0.21], "Si84": [2.16, 7.78, 2.51], "Si85": [0.64, 4.23, 4.26], "Si86": [3.27, 9.99, 8.44], "Si87": [7.87, 1.35, 2.16], "Si88": [11.62, 9.34, 1.76], "Si89": [11.41, 7.98, 7.39], "Si90": [5.91, 3.77, 1.33], "Si91": [10.19, 10.55, 8.15], "Si92": [8.62, 11.03, -0.79], "Si93": [7.47, 4.44, 8.57], "Si94": [5.99, -0.18, 8.91], "Si95": [4.7, 8.15, 3.91], "Si96": [9.28, 6.15, 6.92], "Si97": [3.75, 7.59, 6.74], "Si98": [-0.37, 5.43, 8.9], "Si99": [9.73, 3.69, 2.53], "Si100": [0.83, 0.6, 2.14], "Si101": [4.27, 1.99, 10.14], "Si102": [7.25, 6.03, -0.09], "Si103": [7.87, 10.96, 6.2], "Si104": [8.8, 8.56, 1.0], "Si105": [10.65, 4.21, 11.17], "Si106": [7.23, 10.04, 3.3], "Si107": [2.95, 3.27, 5.77], "Zr108": [2.52, 4.12, 8.73]}}, "gap_in_hse06_ev": 7.45, "gap_in_r2scan_ev": 6.3, "levels": [{"charges": "+1/0", "above_valence_edge_in_hse06_ev": 0.3, "below_conduction_edge_in_hse06_ev": 7.15, "above_valence_edge_in_r2scan_ev": -0.26, "notes_on_hse06": ["Here the spin changes on the atoms beside the Zr, and hardly on the Zr itself."]}, {"charges": "0/−1", "above_valence_edge_in_hse06_ev": 6.95, "below_conduction_edge_in_hse06_ev": 0.5, "above_valence_edge_in_r2scan_ev": 5.95}], "vertical_levels": [{"from_charge": "+1", "to_charge": "0", "above_valence_edge_in_hse06_ev": 2.16, "below_conduction_edge_in_hse06_ev": 5.29}, {"from_charge": "0", "to_charge": "−1", "above_valence_edge_in_hse06_ev": 8.28, "below_conduction_edge_in_hse06_ev": -0.83, "notes_on_hse06": ["Here it lies within the conduction band."]}, {"from_charge": "−1", "to_charge": "0", "above_valence_edge_in_hse06_ev": 4.73, "below_conduction_edge_in_hse06_ev": 2.72}], "states_in_hse06": [{"charge": "+1", "unpaired_electrons": 1, "carriers": "on or beside the defect", "lowest_of_the_charges_tried_at_fermi_levels": "below 0.30 eV", "formation_energy_in_r2scan_ev": -0.91, "correction_included_in_hse06_ev": 0.56, "bonds_of_the_added_Zr": "O at 1.90, O at 1.94, O at 1.95, O at 2.16, O at 2.39 Å", "atoms_with_most_spin": [{"atom": "O52", "spin": 0.82, "from_the_added_atom_angstrom": 2.2, "bonds": "Si at 1.69, Zr at 2.16 Å"}], "other_minima": [{"uncorrected_energy_over_this_in_hse06_ev": 0.16, "unpaired_electrons": 1}], "unpaired_electrons_tried_in_either_method": [1], "starts": {"HSE06": 3, "r²SCAN": 9}, "largest_force_ev_per_angstrom": 0.014, "relaxed_positions_of_atoms_that_moved_over_0.15_angstrom": {"O1": [5.85, 6.42, 10.32], "O2": [6.53, -0.54, 7.39], "O4": [4.7, 6.9, 7.79], "O7": [1.37, 1.1, 10.55], "O8": [0.58, 4.46, 8.81], "O9": [3.46, 2.37, 9.2], "O10": [4.93, 6.52, 3.68], "O12": [8.28, 1.18, 6.47], "O13": [3.51, 5.5, 9.62], "O14": [11.28, 0.37, 5.62], "O15": [4.78, 9.86, 8.73], "O16": [8.8, 9.49, -0.04], "O18": [10.23, 5.22, 7.19], "O19": [1.6, 4.49, 2.92], "O20": [1.79, 10.99, 5.35], "O21": [11.73, 9.74, 3.5], "O23": [7.91, 10.28, 4.79], "O27": [7.21, 10.26, 9.36], "O30": [5.91, 9.18, 3.57], "O32": [8.32, 7.08, 0.7], "O34": [5.76, 1.0, 9.39], "O37": [10.49, 8.32, 1.58], "O38": [9.11, 2.09, 2.67], "O40": [10.26, 5.11, 9.83], "O41": [5.76, 4.6, 8.45], "O43": [-0.16, 6.97, 8.75], "O44": [8.47, 6.11, 5.32], "O47": [0.3, 5.5, 5.08], "O50": [2.51, 6.5, 6.22], "O52": [2.98, 4.0, 7.24], "O54": [9.68, 7.73, 6.98], "O55": [2.03, 4.0, 0.32], "O56": [8.3, 0.67, 0.7], "O58": [9.04, 10.38, 7.16], "O60": [2.77, 8.67, 7.56], "O62": [4.37, 8.25, 5.5], "O63": [6.47, 4.6, 4.42], "O64": [11.97, 5.45, 0.73], "O65": [11.06, 0.59, 8.31], "O66": [10.5, 2.57, 6.82], "O67": [8.13, 3.29, 7.97], "O68": [7.85, 5.96, 7.87], "O69": [1.53, 7.4, 3.94], "O70": [1.19, 1.66, 7.37], "O71": [4.19, 1.1, -0.07], "Si81": [4.97, 5.91, 9.04], "Si88": [11.67, 9.35, 1.91], "Si89": [11.25, 7.98, 7.33], "Si93": [7.39, 4.58, 8.59], "Si94": [6.1, -0.53, 8.94], "Si96": [9.03, 6.27, 6.82], "Si98": [-0.7, 5.44, 8.8], "Si101": [4.56, 1.72, 10.19], "Si104": [8.92, 8.48, 1.18], "Zr108": [2.39, 3.99, 9.32]}}, {"charge": "0", "unpaired_electrons": 0, "lowest_of_the_charges_tried_at_fermi_levels": "above 0.30 eV and below 6.95 eV", "formation_energy_in_r2scan_ev": -1.17, "bonds_of_the_added_Zr": "O at 1.90, O at 1.94, O at 1.95, O at 1.97 Å", "unpaired_electrons_tried_in_either_method": [0], "starts": {"HSE06": 1, "r²SCAN": 7}, "largest_force_ev_per_angstrom": 0.012, "relaxed_positions_of_atoms_that_moved_over_0.15_angstrom": {"O1": [5.81, 6.4, 10.3], "O2": [6.52, -0.54, 7.39], "O4": [4.69, 6.9, 7.78], "O5": [5.43, 3.38, -0.11], "O7": [1.37, 1.08, 10.59], "O8": [0.51, 4.4, 8.84], "O9": [3.44, 2.32, 9.29], "O12": [8.27, 1.17, 6.44], "O13": [3.47, 5.44, 9.58], "O14": [11.25, 0.36, 5.61], "O15": [4.78, 9.85, 8.73], "O16": [8.78, 9.54, 0.0], "O18": [10.2, 5.2, 7.21], "O19": [1.59, 4.58, 2.96], "O27": [7.2, 10.25, 9.35], "O34": [5.74, 0.97, 9.41], "O37": [10.48, 8.31, 1.54], "O38": [9.14, 2.08, 2.66], "O40": [10.23, 5.09, 9.85], "O41": [5.73, 4.58, 8.42], "O43": [-0.19, 6.93, 8.76], "O44": [8.48, 6.1, 5.31], "O51": [4.78, 4.19, 2.38], "O54": [9.66, 7.71, 7.0], "O55": [2.05, 3.96, 0.43], "O56": [8.27, 0.72, 0.67], "O58": [9.03, 10.38, 7.14], "O59": [8.2, 9.02, 2.49], "O60": [2.77, 8.67, 7.56], "O63": [6.46, 4.62, 4.4], "O64": [11.98, 5.47, 0.73], "O65": [11.07, 0.57, 8.3], "O66": [10.48, 2.55, 6.81], "O67": [8.1, 3.27, 7.95], "O68": [7.81, 5.94, 7.84], "O70": [1.2, 1.64, 7.35], "O71": [4.2, 1.07, -0.01], "O72": [6.72, 2.48, 1.94], "Si81": [4.92, 5.87, 9.02], "Si89": [11.23, 7.95, 7.34], "Si93": [7.35, 4.56, 8.56], "Si94": [6.08, -0.54, 8.94], "Si96": [9.02, 6.25, 6.82], "Si98": [-0.73, 5.4, 8.82], "Si101": [4.55, 1.7, 10.23], "Si104": [8.91, 8.48, 1.17], "Zr108": [2.42, 3.95, 8.91]}}, {"charge": "−1", "unpaired_electrons": 1, "carriers": "on or beside the defect", "lowest_of_the_charges_tried_at_fermi_levels": "above 6.95 eV", "formation_energy_in_r2scan_ev": 4.78, "correction_included_in_hse06_ev": 0.25, "bonds_of_the_added_Zr": "O at 1.98, O at 1.99, O at 1.99, O at 2.00, O at 2.61 Å", "atoms_with_most_spin": [{"atom": "Zr108", "spin": 0.35}, {"atom": "Si83", "spin": 0.3, "from_the_added_atom_angstrom": 3.0, "bonds": "O at 1.63, O at 1.64, O at 1.69, O at 1.73 Å"}], "unpaired_electrons_tried_in_either_method": [1], "starts": {"HSE06": 1, "r²SCAN": 7}, "largest_force_ev_per_angstrom": 0.016, "relaxed_positions_of_atoms_that_moved_over_0.15_angstrom": {"O1": [5.78, 6.36, 10.34], "O2": [6.51, -0.52, 7.36], "O3": [9.84, 3.98, 0.94], "O4": [4.56, 6.78, 7.86], "O5": [5.45, 3.31, -0.07], "O7": [1.39, 0.83, 10.54], "O8": [0.49, 4.55, 8.79], "O9": [3.52, 2.23, 9.26], "O12": [8.28, 1.18, 6.43], "O13": [3.45, 5.31, 9.77], "O14": [11.25, 0.47, 5.58], "O15": [4.78, 9.79, 8.63], "O16": [8.72, 9.56, 0.02], "O17": [0.13, 7.77, 6.31], "O18": [10.13, 5.25, 7.27], "O20": [1.71, 11.02, 5.31], "O21": [11.64, 9.86, 3.44], "O25": [1.18, 8.82, 1.76], "O27": [7.19, 10.17, 9.32], "O29": [11.17, 3.47, 3.3], "O30": [5.85, 9.15, 3.56], "O34": [5.79, 0.91, 9.45], "O36": [0.91, 0.83, 3.66], "O37": [10.47, 8.4, 1.53], "O38": [9.15, 2.01, 2.67], "O39": [0.69, 2.12, 1.41], "O40": [10.21, 5.08, 9.92], "O41": [5.69, 4.52, 8.48], "O43": [-0.34, 7.03, 8.86], "O44": [8.48, 6.11, 5.3], "O47": [0.27, 5.41, 5.13], "O48": [2.45, 9.91, 9.82], "O53": [8.83, 4.66, 3.13], "O54": [9.56, 7.75, 7.01], "O55": [2.17, 4.03, 0.42], "O56": [8.2, 0.72, 0.63], "O57": [3.45, 8.53, 3.09], "O58": [9.0, 10.39, 7.13], "O59": [8.16, 8.97, 2.51], "O60": [2.71, 8.6, 7.57], "O61": [7.24, 0.04, 3.0], "O62": [4.47, 8.21, 5.61], "O63": [6.49, 4.62, 4.37], "O65": [11.01, 0.61, 8.29], "O66": [10.47, 2.61, 6.85], "O67": [8.06, 3.28, 7.96], "O68": [7.72, 5.93, 7.81], "O70": [1.18, 1.65, 7.41], "O71": [4.25, 0.99, 0.01], "O72": [6.72, 2.47, 2.01], "Si74": [1.03, 6.81, 5.38], "Si78": [0.39, 11.25, 4.41], "Si80": [2.47, -0.16, 11.23], "Si81": [4.82, 5.77, 9.12], "Si82": [11.46, 1.35, 6.94], "Si83": [1.15, 2.72, -0.1], "Si89": [11.15, 7.96, 7.36], "Si93": [7.3, 4.55, 8.57], "Si94": [6.08, -0.58, 8.91], "Si96": [8.95, 6.28, 6.83], "Si97": [3.6, 7.5, 6.79], "Si98": [-0.78, 5.45, 8.88], "Si99": [9.77, 3.51, 2.49], "Si101": [4.58, 1.63, 10.25], "Si104": [8.9, 8.48, 1.18], "Si105": [10.61, 4.07, 11.12], "Zr108": [2.31, 3.82, 9.1]}}], "notes_on_the_results": {"warnings": ["HSE06 often shares a hole between two O in silica, as at five of our six sites of Al there, where spin resonance finds it on one."]}}